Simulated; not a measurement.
{"formula": "AgI", "space_group": "P6_3mc", "property": "orbital make-up of the electronic states", "method": {"name": "r²SCAN+rVV10, with Löwdin's projections of the states", "program": "our DFT code", "known_error": "In our tests on 61 crystals, our DFT code and VASP agreed within 0.05 eV on a centre and 1 point on a share nine times in ten, but another choice of orbitals often changes a share by 10 to 60% of itself, and typically moves a centre by 0.1 eV, or by 0.3 for an early metal's d and 0.7 for a metal's p."}, "notes": ["Our DFT code projects the states on free atoms' orbitals, made orthogonal by Löwdin's method, and our own script averages over energy, so counts and shares are approximate.", "A shell's centre is the mean energy of the middle 80% of its filled states, over all its element's atoms, and its marks are the means around their 10% and 90% points. Its count includes its share of the bonds, so a formally empty shell has one too.", "Energies are from the valence-band top, and states are counted down to −12 eV, or −17 for I 5p. A shell may have gaps between its marks, so its centre is a mean and needn't be a level. Weight in a distant band can pull a mark far out, and the centre too.", "The shares of the highest filled and the lowest empty state are means over any states that are degenerate with them. Those within 0.3 eV can differ, since a flatter band nearby can outweigh that state.", "These states are calculated without spin–orbit coupling, which would split I 5p.", "The remaining notes are on the crystal's structure and ground state.", "r²SCAN+rVV10 puts Cu's and Ag's filled d levels too high, so such a compound's gap is typically 1 to 2 eV too narrow, and can close.", "With spin–orbit coupling a gap in r²SCAN+rVV10 is usually too narrow, so it needn't be nearer the real one than the gap without."], "caution": "Some of these results are doubtful; see the notes after them.", "structure": {"cell": {"a": 4.443, "c": 14.875}, "sites": [["Ag", "2a", 0, 0, 0], ["Ag", "2b", "1/3", "2/3", 0.1027], ["I", "2a", 0, 0, 0.1923], ["I", "2b", "1/3", "2/3", 0.9102]], "relaxed_in": "r²SCAN+rVV10", "starting_structure": "a calculated one from the Materials Project"}, "values": {"filled_shells": {"Ag 4d": {"electrons_per_atom": 9.9, "centre_eV": -3.23, "lower_mark_eV": -4.2, "upper_mark_eV": -1.5}, "I 5p": {"electrons_per_atom": 5.4, "centre_eV": -2.25, "lower_mark_eV": -4.3, "upper_mark_eV": -0.4}}, "shares_within_0.3_eV_of_the_valence_band_top_percent": {"I 5p": 76, "Ag 4d": 23, "the rest": 1}, "shares_within_0.3_eV_of_the_conduction_band_bottom_percent": {"I 5p": 28, "Ag 4d": 1, "the rest": 71}, "shares_of_the_highest_filled_state_percent": {"I 5p": 81, "Ag 4d": 19}, "shares_of_the_lowest_empty_state_percent": {"I 5p": 24, "Ag 4d": 1, "the rest": 75}}, "ground_state": {"method": "r²SCAN+rVV10", "program": "our DFT code", "energy_above_hull_meV_per_atom": 0, "magnetic_order": "none"}, "notes_on_the_results": {"notes": ["The rest of the states lies in shells that aren't named, such as most elements' outer s, or in no orbital, as between the atoms. At the conduction-band bottom it is so large that the named shells are a poor description. Most metals' empty p shells aren't projected on, so their neighbours' counts and shares take in part of that weight."]}, "run_times": {"this_property": ["Our DFT code, r²SCAN+rVV10 single point with density of states (8 atoms, 147 k-points, 900-point k-mesh for the density of states): 21 s on 16 vCPUs (AMD EPYC)."]}}